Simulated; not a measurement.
{"step": "WOF* → WO* + F*", "face": "W(110)", "about": "Part of a network of reactions for the thermal atomic layer deposition of W on itself. The slab was cut from the crystal at rev-vdW-DF2's lattice (a = 3.172 Å), and is 6.7 Å thick, with its lowest 50% of atoms held. In rev-vdW-DF2's tests of this slab with Cl, CO and an adatom, a finer k-mesh than the energies' moved an energy of adsorption by up to 0.04 eV (2.1%), a wider cell (where the site was the same) by 0.010 eV (0.5%), and more held layers by 0.02 eV (0.8%), where the percentages are of those energies' mean size.", "method": "Plane-wave PAW DFT in our DFT code. rev-vdW-DF2 made the structures and vibrations, from starts that learned potentials proposed, and r²SCAN+rVV10, optB88-vdW and RPBE are single points on those structures. optB88-vdW is close kin to rev-vdW-DF2, so their agreement shows little, and RPBE has no dispersion, so it binds large fragments too weakly. A star marks what is adsorbed. Each fragment is alone in its cell on a clean face, where a film that grows is crowded and rough. Energies are electronic, with no zero-point energy unless they say so. The slab is W64, with its lowest 32 atoms held, in a cell of 1.14 nm² by 22.5 Å, with a dipole correction. Its k-mesh is 3×3 for structures and 3×3 for energies, which are extrapolated from a Gaussian smearing of 0.2 eV. Each energy had a search for lower electronic states. rev-vdW-DF2's also tested for a magnet, and the other methods have spin only where it found one. Wavenumbers are with the slab held still, so by the reduced mass the stretch of a bond to one of its atoms is too low, by up to about half where that atom is much the lighter. Reactants and products are each at their lowest found, and apart, from runs that aren't among those timed here. Atoms count as bonded within 1.22 times the sum of their covalent radii plus 0.1 Å, and hollows of different stacking aren't told apart.", "search": "The learned potential PET-MAD began 18 scans and 40 guesses with the bonds half made, and refined the lowest, which it also tried at 24 other places. Another learned potential climbed from 32 copies of the lowest tops. DFT tried 4 of the lowest paths, and a lower one may exist. Moves between sites and conformers are taken to be faster than the step. One calculator jumped between all these structures, which is the likely cause of any warning on its trajectory's energy.", "known_errors": ["Against 15 barriers of small molecules on Ru, Rh, Ir and NiAl, derived from measurements (three are those of functionals that match molecular beams, one of them RPBE), the mean absolute error was 0.41 eV (46% of the mean size) in rev-vdW-DF2, 0.50 (55%) in r²SCAN+rVV10, 0.35 (39%) in optB88-vdW and 0.16 (18%) in RPBE. On average rev-vdW-DF2 put the 7 from the gas 0.56 eV (77%) too low, the 5 splittings on the surface 0.29 eV (31%) too low and the 3 recombinations 0.28 eV (22%) too high. In rev-vdW-DF2, 29 differences between them of over 0.2 eV (0.87 on average) were 58% off, and 86% had the right sign. So rev-vdW-DF2 missed our pass mark (0.2 eV and 25%, with differences under 50% off and 85% right in sign). RPBE met it. Trends between faces are barely tested. No measured case had a halogen, a precursor or a large ligand, or was on Mo or a silicide.", "In all 26 whole reactions that were checked against tabulated enthalpies (of metal halides, carbonyls and RuO₄), all four methods put the way from the gaseous precursor to the film too far uphill, by a mean 1.6 to 1.9 eV a molecule (47% to 57% of the mean size). Their spread doesn't show this error, and how it's shared among the steps is unknown.", "A random 162 steps were searched again on PET-MAD alone, about three times as hard and from another seed. In rev-vdW-DF2 its top was over 0.1 eV lower (about 14% of a typical barrier) in 24, and that much higher in 11. Only 10 of the lower ones were converged saddles that lead to the products, and those were at most 0.5 eV lower.", "As a test of the program alone, VASP made r²SCAN+rVV10 single points on the same structures for 1099 steps of smaller fragments without spin. Its barriers differed from our DFT code's by a mean 0.004 eV (0.6% of their mean size), and by at most 0.03."], "outcome": "The top is a saddle that was converged on DFT's forces, with a negative curvature along its mode. DFT relaxations from its two sides gave the structures before and after it. Those could stop at 0.05 eV/Å, so either may be a shelf and no true minimum.", "top_above_the_reactants_eV": {"rev-vdW-DF2": 1.25, "r²SCAN+rVV10": 1.33, "optB88-vdW": 1.24, "RPBE": 1.4, "range": "0.16 eV, 12% of their mean size (0.09 eV without RPBE)"}, "reaction_energy_eV": {"rev-vdW-DF2": 1.05, "r²SCAN+rVV10": 1.09, "optB88-vdW": 1.05, "RPBE": 1.24, "range": "0.19 eV, 17% of their mean size (0.04 eV without RPBE)", "signs": "agree"}, "rates": {"about": "By transition-state theory, at kT/h over the highest in free energy of the top and the two sides, with no tunnelling, diffusion or count of equivalent paths. Where two fragments meet, a constant is per site, and is to be multiplied by both coverages. The adsorbate's atoms vibrate harmonically on a rigid slab, with imaginary modes and those under 50 cm⁻¹ raised to that, which understates the entropy of what is loosely bound.", "°C": [200, 300, 400], "forward": {"rev-vdW-DF2_zero_point_change_to_the_top_eV": -0.02, "rev-vdW-DF2_prefactor_over_the_top_at_300_°C_per_s": "3.1e+12", "log10_rate_constant_per_s": {"rev-vdW-DF2": [-0.6, 1.7, 3.3], "r²SCAN+rVV10": [-1.4, 1.0, 2.7], "optB88-vdW": [-0.6, 1.7, 3.4], "RPBE": [-2.2, 0.4, 2.2], "range": [1.6, 1.3, 1.2], "range_without_RPBE": [0.8, 0.7, 0.7]}}, "backward": {"rev-vdW-DF2_zero_point_change_to_the_top_eV": -0.01, "rev-vdW-DF2_prefactor_over_the_top_at_300_°C_per_s": "4.0e+12", "log10_rate_constant_per_s": {"rev-vdW-DF2": [10.5, 10.9, 11.2], "r²SCAN+rVV10": [10.2, 10.6, 10.9], "optB88-vdW": [10.6, 11.0, 11.2], "RPBE": [10.9, 11.2, 11.5], "range": [0.7, 0.6, 0.6], "range_without_RPBE": [0.4, 0.4, 0.3]}}}, "in_rev-vdW-DF2": {"apart": {"WOF*": "W to 4 W; O to 1 W", "WO*": "W to 4 W; O to 1 W", "F*": "F to 2 W"}, "along_the_path": {"before": {"eV_against_the_top_on_the_structures_mesh": -1.26, "parting_W1–F2_Å": 1.89, "bonded": "W to 4 W; O to 1 W"}, "top": {"eV_against_the_top_on_the_structures_mesh": 0.0, "parting_W1–F2_Å": 3.17, "bonded": "W to 4 W; F to 1 W; O to 1 W"}, "after": {"eV_against_the_top_on_the_structures_mesh": -0.1, "parting_W1–F2_Å": 3.59, "bonded": "W to 4 W; F to 2 W; O to 1 W"}}, "at_the_top": {"bonds_to_the_slab_Å": {"W1–W(s)": [2.54, 2.55, 2.81, 2.97], "F2–W(s)": [2.04], "O3–W(s)": [2.03]}, "own_bonds_Å": {"W1–O3": 1.83}, "bader_charge_e": -1.19, "bader_charges_e": {"W1": 0.53, "F2": -0.72, "O3": -0.99}, "work_function_eV": {"clean": 5.02, "with_it": 4.78}, "d_band_centre_of_the_bonded_atoms_when_clean_eV": 0.0, "largest_move_of_a_slab_atom_Å": 0.21, "wavenumbers_cm-1": "158i 87 95 117 171 228 401 422 699", "structure_Å": "W1 0.00 0.00 1.98; F2 -2.83 1.44 1.88; O3 1.50 -1.02 2.21; W(s) 0.86 1.41 0.03; W(s) 1.80 -1.22 0.20; W(s) -1.85 1.36 0.09; W(s) -1.00 -1.25 0.01"}}, "run_times": ["a search for a fragment's poses with the learned potential PET-MAD (67 atoms): 271 s on 16 vCPUs (Intel Xeon).", "a search for a step's saddles with the learned potential PET-MAD (67 atoms): 606 s on 16 vCPUs (AMD EPYC).", "rev-vdW-DF2 search for a saddle and its ends in our DFT code, with the learned potential PET-MAD choosing the steps, 2 runs (67 atoms): 1,418 to 1,613 s each on 16 vCPUs (AMD EPYC, Intel Xeon).", "rev-vdW-DF2 relaxation of a slab in our DFT code (64 atoms): 78 s on 16 vCPUs (Intel Xeon).", "rev-vdW-DF2 single point on a slab in our DFT code, with a search for lower electronic states, 3 runs (64 to 67 atoms): 35 to 372 s each on 16 vCPUs (AMD EPYC).", "r²SCAN+rVV10 single point on a slab in our DFT code, with a search for lower electronic states, 2 runs (64 to 67 atoms): 123 to 196 s each on 16 vCPUs (AMD EPYC, Intel Xeon).", "optB88-vdW single point on a slab in our DFT code, with a search for lower electronic states, 2 runs (64 to 67 atoms): 35 to 75 s each on 16 vCPUs (AMD EPYC).", "RPBE single point on a slab in our DFT code, with a search for lower electronic states, 2 runs (64 to 67 atoms): 36 to 69 s each on 16 vCPUs (AMD EPYC).", "searches for saddles and their ends with a learned potential, and not DFT (67 atoms): 11 s on one shared H100.", "rev-vdW-DF2 force constants of an adsorbate by finite differences in our DFT code (67 atoms): 930 s on 16 vCPUs (Intel Xeon)."]}